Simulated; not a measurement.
{"material": "Au₅Sn on GaN(10-10)", "family": "contacts to nitride semiconductors", "design": {"semiconductor": "GaN", "face": "(10-10)", "contact": "Au5Sn"}, "name": "Au₅Sn on GaN(10-10)", "semiconductor": "GaN", "semiconductor_face": "(10-10)", "contact": "Au5Sn", "contact_structure": "relaxed from COD 1510571", "contact_space_group": "R32", "spin": "none, so any magnetic order is left out", "terminating_element": null, "segregated_element": null, "method": "Periodic cells of alternating semiconductor and contact, each with two interfaces and its own orientation of the contact, which takes the strain. The learned potential PET-MAD chose each cell's endings and arrangement. Our DFT code then relaxed all but the semiconductor's middle in r²SCAN (PAW, 480 eV). A barrier joins r²SCAN's Fermi level to the bulk's HSE06 band edges through the electrostatic potential in that middle, with spin–orbit coupling in the valence edge. It and the interface energy are means of the cell's two interfaces. The interface energy is against the bulk semiconductor and the strained contact, whose strain energy is the learned potential's, at the chemical potentials given, which are in the middle of any range that is left free, and against the pure element for any added atoms. That with no reservoir has each cell at the potentials that favour it least, of those that the two crystals allow. A relaxation has settled once its forces are under 0.12 eV/Å and the next step promises under 0.03 eV, or once they are under 0.35 eV/Å and two steps have gained under 0.03 eV.", "check_against_measurements": {"summary": "This method failed its comparison with measurements on such contacts. Against published electron barriers of 13 contacts on GaN and AlN, it was 1.16 eV off (root mean square), though studies of n-type and p-type layers differ by more than that among themselves. Within one study, the difference between two contacts was 1.00 eV off, which is worse than the 0.42 eV of predicting none. AlGaN₂, BN, most compounds and interface energies are unchecked. That comparison came before the search was made to favour stoichiometric faces, and a rerun of most of its cases was still worse than predicting none. The calculated gaps of GaN and AlN are 3.15 and 5.61 eV, against a measured 3.43 (Liu et al., MRS Proceedings) and 6.02 (Physical Review B 82, 075208, 2010). So these values are this method's, and aren't known to be a real contact's.", "properties": {}}, "notes": ["every interface is clean and at 0 K; the search lets the outer 3 to 4 Å of each crystal mix, which for a reactive metal can take up most or all of the contact, as that may be only 11 Å thick", "the search is short and can miss the lowest arrangement, and the barriers have no image lowering or band bending", "the k-mesh is shifted to leave out the zone's centre, so states at a band's very edge aren't sampled; a negative barrier means that the Fermi level lies in the band, and its size is rough", "VASP supplied the band edges' small steps from the k-mesh to the true extrema, and the spin–orbit shift", "in choosing the cells, any more or less N than a stoichiometric face has was priced at whichever end of the semiconductor's range of chemical potentials favours it least"], "electron_barrier_eV": 1.05, "hole_barrier_eV": 2.11, "hse06_band_gap_eV": 3.15, "interface_energy_J_per_m2": 0.84, "interface_energy_with_no_reservoir_J_per_m2": 0.9, "values_are": "means over the cells", "cells_without_a_result": 0, "barrier_standard_error_eV": 0.19, "barrier_standard_error_is": "from the 0.27 eV by which such a contact's cells usually scatter", "chemical_potentials_against_the_elements_eV": {"Ga": -0.65, "N": -0.65, "Au": -0.02, "Sn": -0.09}, "cells": [{"contact_face": "(10-11)", "contact_strains_percent": [1.3, -5.7], "area_angstrom2": 49.7, "formula": "Au32Ga48N48Sn12", "electron_barrier_eV": 1.02, "hole_barrier_eV": 2.13, "interface_energy_J_per_m2": 0.78, "rough_electron_barriers_at_the_semiconductors_upper_and_lower_faces_from_the_field_in_its_middle_eV": [0.96, 1.08], "k_mesh": [6, 4, 1], "largest_force_eV_per_angstrom": 0.077, "relaxation_settled": true, "thickest_mixed_layer_angstrom": 0.0, "contact_atoms": 44, "contact_atoms_over_3.6_angstrom_from_the_semiconductors": 33, "structure_from_the_learned_potential": {"lattice_angstrom": [[0.0, 5.194, 0.0], [-9.565, 0.0, 0.0], [-1.808, 2.178, 40.385]], "species": ["Au", "Au", "Au", "Sn", "Au", "Au", "Au", "Au", "Sn", "Sn", "Sn", "Ga", "Ga", "Ga", "N", "N", "N", "N", "N", "N", "Ga", "Ga", "Ga", "Ga", "Ga", "N", "Ga", "N", "N", "N", "N", "N", "Ga", "Ga", "Ga", "Ga", "N", "Ga", "N", "Ga", "N", "Ga", "N", "Ga", "N", "Ga", "N", "Ga", "N", "Ga", "N", "Ga", "N", "Ga", "N", "Ga", "N", "Ga", "N", "Ga", "N", "Ga", "N", "Ga", "N", "Ga", "N", "Ga", "N", "Ga", "N", "Ga", "N", "Ga", "N", "Ga", "N", "Ga", "N", "Ga", "N", "Ga", "N", "Ga", "Ga", "Ga", "N", "N", "N", "N", "N", "Ga", "N", "Ga", "Ga", "Ga", "Ga", "Ga", "N", "N", "N", "N", "N", "N", "Ga", "Ga", "Ga", "Sn", "Sn", "Sn", "Au", "Au", "Au", "Au", "Sn", "Au", "Au", "Au", "Au", "Au", "Au", "Au", "Sn", "Sn", "Au", "Au", "Au", "Au", "Au", "Au", "Au", "Au", "Au", "Au", "Sn", "Sn", "Au", "Au", "Au", "Au"], "cartesian_positions_angstrom": [[-9.091, 2.726, -15.997], [-4.475, 4.587, -15.267], [-1.738, 4.433, -15.296], [-8.802, 0.276, -14.66], [-3.149, 2.188, -14.181], [-7.001, 3.38, -14.112], [-1.619, 0.237, -12.698], [-4.608, 0.295, -12.624], [-1.236, 2.856, -12.197], [-4.989, 2.904, -12.21], [-8.025, 2.058, -11.973], [-1.595, 5.184, -10.148], [-7.964, 5.199, -10.131], [-4.786, 5.191, -10.117], [-7.966, 3.26, -10.1], [-1.589, 3.22, -10.072], [-4.805, 3.226, -10.073], [-0.009, 0.64, -9.207], [-3.186, 0.628, -9.217], [-6.37, 0.638, -9.191], [-3.19, 2.575, -9.21], [0.003, 2.597, -9.163], [-6.388, 2.591, -9.163], [-3.187, 5.182, -7.357], [-0.002, 5.188, -7.347], [-3.191, 3.226, -7.372], [-6.375, 5.186, -7.337], [0.002, 3.235, -7.342], [-6.38, 3.233, -7.34], [-1.599, 0.636, -6.446], [-7.973, 0.639, -6.442], [-4.777, 0.635, -6.442], [-1.6, 2.594, -6.432], [-4.778, 2.592, -6.431], [-7.972, 2.595, -6.418], [-4.781, -0.001, -4.592], [-4.782, 3.236, -4.602], [-1.594, 0.001, -4.594], [-1.596, 3.238, -4.602], [-7.971, 0.001, -4.591], [-7.971, 3.239, -4.594], [-6.377, 2.599, -3.682], [-6.377, 0.642, -3.682], [-3.188, 2.599, -3.682], [-3.188, 0.642, -3.682], [0.0, 2.599, -3.682], [0.0, 0.642, -3.682], [-3.188, 0.002, -1.841], [-3.188, 3.239, -1.841], [0.0, 0.002, -1.841], [0.0, 3.239, -1.841], [-6.377, 0.002, -1.841], [-6.377, 3.239, -1.841], [-4.783, 2.599, -0.92], [-4.783, 0.642, -0.92], [-1.594, 2.599, -0.92], [-1.594, 0.642, -0.92], [-7.971, 2.599, -0.92], [-7.971, 0.642, -0.92], [-1.594, 0.002, 0.92], [-1.594, 3.239, 0.92], [-7.971, 0.002, 0.92], [-7.971, 3.239, 0.92], [-4.783, 0.002, 0.92], [-4.783, 3.239, 0.92], [-3.188, 2.599, 1.841], [-3.188, 0.642, 1.841], [0.0, 2.599, 1.841], [0.0, 0.642, 1.841], [-6.377, 2.599, 1.841], [-6.377, 0.642, 1.841], [0.0, 0.002, 3.682], [0.0, 3.239, 3.682], [-6.377, 0.002, 3.682], [-6.377, 3.239, 3.682], [-3.188, 0.002, 3.682], [-3.188, 3.239, 3.682], [-1.594, 2.599, 4.596], [-1.592, 0.642, 4.601], [-7.973, 2.598, 4.59], [-7.975, 0.642, 4.598], [-4.78, 2.6, 4.594], [-4.782, 0.643, 4.596], [-4.779, 5.196, 6.42], [-7.981, 5.196, 6.423], [-1.584, 5.195, 6.427], [-7.982, 3.24, 6.44], [-1.594, 3.239, 6.452], [-4.778, 3.239, 6.451], [-6.382, 0.644, 7.323], [-3.178, 0.64, 7.337], [-6.386, 2.595, 7.331], [0.0, 0.64, 7.374], [-0.002, 2.596, 7.359], [-3.184, 2.593, 7.359], [-6.38, 5.194, 9.14], [-3.173, 5.188, 9.154], [-9.561, 5.195, 9.212], [-6.401, 3.252, 9.179], [-0.011, 3.248, 9.225], [-3.178, 3.242, 9.242], [-4.776, 0.652, 9.981], [-1.598, 0.646, 10.089], [-7.953, 0.658, 10.072], [-4.81, 2.603, 10.093], [-7.977, 2.621, 10.132], [-1.586, 2.603, 10.168], [-4.73, 0.266, 12.106], [-1.857, 0.286, 12.221], [-7.683, 0.358, 12.206], [-5.336, 2.885, 12.563], [-8.16, 2.943, 12.704], [-1.39, 2.878, 12.777], [0.054, 5.112, 14.205], [-3.534, 2.661, 14.633], [-6.275, 3.867, 15.009], [-3.834, 5.308, 15.716], [-8.732, 2.304, 15.414], [-6.226, 1.342, 16.35], [-1.464, 3.909, 16.137], [-8.383, 4.77, 16.804], [-3.518, 2.397, 17.449], [-0.882, 1.352, 17.672], [-5.758, 4.094, 17.894], [-7.896, 2.267, 18.505], [-3.082, 4.925, 18.71], [-5.318, 1.438, 19.409], [-0.486, 3.975, 19.188], [-7.498, 4.904, 20.015], [-2.708, 2.272, 20.209], [-4.891, 4.074, 20.908], [-0.05, 1.461, 20.715], [-7.039, 2.362, 21.505], [-2.173, 4.86, 21.487], [0.547, 4.204, 22.338], [-4.629, 1.348, 22.419], [-6.988, 4.143, 24.275], [-1.749, 2.314, 22.888], [-4.008, 4.001, 23.657], [-8.622, 1.566, 23.71]]}, "structure_relaxed_in_r2scan": {"lattice_angstrom": [[0.0, 5.194, 0.0], [-9.565, 0.0, 0.0], [-1.795, 2.058, 40.394]], "species": ["Au", "Au", "Au", "Sn", "Au", "Au", "Au", "Au", "Sn", "Sn", "Sn", "Ga", "Ga", "Ga", "N", "N", "N", "N", "N", "N", "Ga", "Ga", "Ga", "Ga", "Ga", "N", "Ga", "N", "N", "N", "N", "N", "Ga", "Ga", "Ga", "Ga", "N", "Ga", "N", "Ga", "N", "Ga", "N", "Ga", "N", "Ga", "N", "Ga", "N", "Ga", "N", "Ga", "N", "Ga", "N", "Ga", "N", "Ga", "N", "Ga", "N", "Ga", "N", "Ga", "N", "Ga", "N", "Ga", "N", "Ga", "N", "Ga", "N", "Ga", "N", "Ga", "N", "Ga", "N", "Ga", "N", "Ga", "N", "Ga", "Ga", "Ga", "N", "N", "N", "N", "N", "Ga", "N", "Ga", "Ga", "Ga", "Ga", "Ga", "N", "N", "N", "N", "N", "N", "Ga", "Ga", "Ga", "Sn", "Sn", "Sn", "Au", "Au", "Au", "Au", "Sn", "Au", "Au", "Au", "Au", "Au", "Au", "Au", "Sn", "Sn", "Au", "Au", "Au", "Au", "Au", "Au", "Au", "Au", "Au", "Au", "Sn", "Sn", "Au", "Au", "Au", "Au"], "cartesian_positions_angstrom": [[-9.049, 2.854, -16.018], [-4.481, 4.376, -15.266], [-1.738, 4.578, -15.314], [-8.811, 0.366, -14.703], [-3.081, 2.201, -14.161], [-7.006, 3.452, -14.074], [-1.64, 0.246, -12.668], [-4.613, 0.306, -12.63], [-1.23, 2.876, -12.184], [-4.98, 2.913, -12.233], [-8.033, 2.058, -11.99], [-1.595, 5.19, -10.139], [-7.965, 5.212, -10.162], [-4.787, 5.196, -10.119], [-7.967, 3.27, -10.094], [-1.59, 3.227, -10.056], [-4.806, 3.236, -10.077], [-0.004, 0.644, -9.198], [-3.19, 0.633, -9.211], [-6.372, 0.646, -9.19], [-3.194, 2.577, -9.211], [0.008, 2.602, -9.16], [-6.391, 2.602, -9.166], [-3.189, 5.183, -7.36], [-0.001, 5.19, -7.355], [-3.193, 3.229, -7.364], [-6.377, 5.189, -7.349], [0.002, 3.238, -7.331], [-6.379, 3.237, -7.333], [-1.598, 0.637, -6.442], [-7.972, 0.641, -6.439], [-4.779, 0.637, -6.44], [-1.602, 2.594, -6.436], [-4.779, 2.593, -6.434], [-7.971, 2.595, -6.422], [-4.782, -0.0, -4.598], [-4.782, 3.238, -4.597], [-1.595, -0.0, -4.599], [-1.596, 3.238, -4.599], [-7.971, 0.001, -4.596], [-7.971, 3.24, -4.59], [-6.377, 2.599, -3.682], [-6.377, 0.642, -3.682], [-3.188, 2.599, -3.682], [-3.188, 0.642, -3.682], [0.0, 2.599, -3.682], [0.0, 0.642, -3.682], [-3.188, 0.002, -1.841], [-3.188, 3.239, -1.841], [0.0, 0.002, -1.841], [0.0, 3.239, -1.841], [-6.377, 0.002, -1.841], [-6.377, 3.239, -1.841], [-4.783, 2.599, -0.92], [-4.783, 0.642, -0.92], [-1.594, 2.599, -0.92], [-1.594, 0.642, -0.92], [-7.971, 2.599, -0.92], [-7.971, 0.642, -0.92], [-1.594, 0.002, 0.92], [-1.594, 3.239, 0.92], [-7.971, 0.002, 0.92], [-7.971, 3.239, 0.92], [-4.783, 0.002, 0.92], [-4.783, 3.239, 0.92], [-3.188, 2.599, 1.841], [-3.188, 0.642, 1.841], [0.0, 2.599, 1.841], [0.0, 0.642, 1.841], [-6.377, 2.599, 1.841], [-6.377, 0.642, 1.841], [0.0, 0.002, 3.682], [0.0, 3.239, 3.682], [-6.377, 0.002, 3.682], [-6.377, 3.239, 3.682], [-3.188, 0.002, 3.682], [-3.188, 3.239, 3.682], [-1.594, 2.599, 4.598], [-1.591, 0.643, 4.597], [-7.974, 2.598, 4.593], [-7.974, 0.644, 4.593], [-4.782, 2.599, 4.597], [-4.782, 0.644, 4.593], [-4.78, 5.198, 6.426], [-7.98, 5.197, 6.426], [-1.582, 5.197, 6.431], [-7.983, 3.242, 6.433], [-1.592, 3.241, 6.446], [-4.78, 3.242, 6.445], [-6.384, 0.648, 7.319], [-3.178, 0.646, 7.326], [-6.389, 2.598, 7.337], [0.004, 0.643, 7.367], [-0.001, 2.596, 7.363], [-3.184, 2.597, 7.359], [-6.381, 5.201, 9.147], [-3.173, 5.201, 9.154], [-9.556, 5.2, 9.216], [-6.406, 3.257, 9.172], [-0.006, 3.254, 9.216], [-3.179, 3.252, 9.222], [-4.775, 0.667, 9.974], [-1.591, 0.66, 10.079], [-7.953, 0.662, 10.085], [-4.808, 2.618, 10.088], [-7.978, 2.63, 10.145], [-1.588, 2.613, 10.149], [-4.712, 0.272, 12.119], [-1.849, 0.317, 12.228], [-7.694, 0.397, 12.233], [-5.322, 2.901, 12.54], [-8.163, 2.971, 12.697], [-1.422, 2.907, 12.726], [0.034, 5.048, 14.202], [-3.549, 2.685, 14.661], [-6.3, 3.755, 15.045], [-3.922, 5.309, 15.62], [-8.799, 2.273, 15.406], [-6.313, 1.289, 16.434], [-1.53, 3.926, 16.192], [-8.443, 4.73, 16.79], [-3.52, 2.271, 17.456], [-0.846, 1.404, 17.742], [-5.741, 4.09, 17.915], [-7.867, 2.373, 18.585], [-3.083, 4.853, 18.638], [-5.297, 1.436, 19.461], [-0.463, 4.063, 19.215], [-7.474, 4.96, 20.079], [-2.691, 2.36, 20.2], [-4.908, 4.097, 20.92], [-0.036, 1.506, 20.72], [-6.99, 2.307, 21.599], [-2.191, 4.976, 21.458], [0.597, 4.168, 22.388], [-4.52, 1.397, 22.423], [-6.818, 3.832, 24.204], [-1.71, 2.389, 22.864], [-3.965, 4.032, 23.64], [-8.61, 1.538, 23.756]]}}, {"contact_face": "(10-11)", "contact_strains_percent": [1.3, -5.7], "area_angstrom2": 49.7, "formula": "Au29Ga48N48Sn9", "electron_barrier_eV": 1.08, "hole_barrier_eV": 2.08, "interface_energy_J_per_m2": 0.9, "rough_electron_barriers_at_the_semiconductors_upper_and_lower_faces_from_the_field_in_its_middle_eV": [0.99, 1.16], "k_mesh": [6, 4, 1], "largest_force_eV_per_angstrom": 0.053, "relaxation_settled": true, "thickest_mixed_layer_angstrom": 0.0, "contact_atoms": 38, "contact_atoms_over_3.6_angstrom_from_the_semiconductors": 26, "structure_from_the_learned_potential": {"lattice_angstrom": [[0.0, 5.194, 0.0], [-9.565, 0.0, 0.0], [-1.407, 1.748, 37.493]], "species": ["Au", "Au", "Au", "Au", "Au", "Au", "Au", "Sn", "Sn", "Au", "Ga", "Ga", "Ga", "N", "N", "N", "N", "Ga", "N", "N", "Ga", "Ga", "Ga", "N", "Ga", "Ga", "N", "N", "N", "N", "N", "Ga", "Ga", "Ga", "Ga", "N", "Ga", "N", "Ga", "N", "Ga", "N", "Ga", "N", "Ga", "N", "Ga", "N", "Ga", "N", "Ga", "N", "Ga", "N", "Ga", "N", "Ga", "N", "Ga", "N", "Ga", "N", "Ga", "N", "Ga", "N", "Ga", "N", "Ga", "N", "Ga", "N", "Ga", "N", "Ga", "N", "Ga", "N", "Ga", "N", "Ga", "N", "Ga", "Ga", "Ga", "N", "N", "N", "N", "N", "Ga", "N", "Ga", "Ga", "Ga", "Ga", "N", "Ga", "N", "N", "N", "N", "Ga", "N", "Ga", "Ga", "Sn", "Sn", "Sn", "Au", "Au", "Au", "Au", "Au", "Au", "Au", "Au", "Au", "Sn", "Sn", "Au", "Au", "Au", "Au", "Au", "Au", "Au", "Au", "Au", "Au", "Sn", "Sn", "Au", "Au"], "cartesian_positions_angstrom": [[-5.065, 1.878, -15.169], [-0.394, 4.409, -15.128], [-7.622, 1.188, -14.446], [-3.05, 3.481, -14.069], [-2.022, 0.415, -12.65], [-4.947, 0.394, -12.667], [-8.743, 4.752, -12.633], [-5.218, 2.98, -12.207], [-1.138, 2.855, -12.153], [-7.903, 2.152, -11.959], [-7.997, 5.178, -10.16], [-1.612, 5.211, -10.136], [-4.795, 5.195, -10.116], [-1.564, 3.26, -10.074], [-4.785, 3.243, -10.078], [-7.948, 3.23, -10.012], [-3.204, 0.651, -9.218], [-3.18, 2.598, -9.227], [-6.393, 0.631, -9.219], [-0.018, 0.644, -9.209], [-9.55, 2.593, -9.146], [-6.363, 2.582, -9.149], [-3.192, 5.188, -7.356], [-3.185, 3.231, -7.378], [-0.007, 5.189, -7.351], [-6.383, 5.182, -7.353], [-0.001, 3.236, -7.327], [-6.369, 3.23, -7.329], [-4.784, 0.638, -6.45], [-7.975, 0.638, -6.446], [-1.602, 0.641, -6.446], [-4.771, 2.596, -6.429], [-1.601, 2.598, -6.43], [-7.968, 2.595, -6.419], [-4.782, 0.001, -4.598], [-4.779, 3.238, -4.599], [-1.595, 0.002, -4.596], [-1.597, 3.239, -4.599], [-7.971, 0.001, -4.596], [-7.971, 3.24, -4.593], [-6.377, 2.599, -3.682], [-6.377, 0.642, -3.682], [-3.188, 2.599, -3.682], [-3.188, 0.642, -3.682], [0.0, 2.599, -3.682], [0.0, 0.642, -3.682], [-3.188, 0.002, -1.841], [-3.188, 3.239, -1.841], [0.0, 0.002, -1.841], [0.0, 3.239, -1.841], [-6.377, 0.002, -1.841], [-6.377, 3.239, -1.841], [-4.783, 2.599, -0.92], [-4.783, 0.642, -0.92], [-1.594, 2.599, -0.92], [-1.594, 0.642, -0.92], [-7.971, 2.599, -0.92], [-7.971, 0.642, -0.92], [-1.594, 0.002, 0.92], [-1.594, 3.239, 0.92], [-7.971, 0.002, 0.92], [-7.971, 3.239, 0.92], [-4.783, 0.002, 0.92], [-4.783, 3.239, 0.92], [-3.188, 2.599, 1.841], [-3.188, 0.642, 1.841], [0.0, 2.599, 1.841], [0.0, 0.642, 1.841], [-6.377, 2.599, 1.841], [-6.377, 0.642, 1.841], [0.0, 0.002, 3.682], [0.0, 3.239, 3.682], [-6.377, 0.002, 3.682], [-6.377, 3.239, 3.682], [-3.188, 0.002, 3.682], [-3.188, 3.239, 3.682], [-1.596, 2.6, 4.592], [-1.597, 0.644, 4.598], [-7.969, 2.601, 4.596], [-7.97, 0.644, 4.596], [-4.782, 2.6, 4.597], [-4.78, 0.643, 4.6], [-7.966, 5.2, 6.422], [-1.602, 5.198, 6.425], [-4.774, 5.198, 6.428], [-1.604, 3.242, 6.442], [-7.966, 3.243, 6.451], [-4.783, 3.241, 6.451], [-0.003, 0.648, 7.325], [-6.367, 0.642, 7.339], [-0.007, 2.599, 7.335], [-3.187, 0.64, 7.372], [-3.191, 2.597, 7.357], [-6.373, 2.596, 7.36], [-9.56, 5.201, 9.144], [-6.365, 5.191, 9.161], [-0.021, 3.258, 9.187], [-3.186, 5.196, 9.211], [-3.202, 3.248, 9.223], [-6.369, 3.243, 9.244], [-7.962, 0.662, 9.994], [-1.572, 0.663, 10.06], [-7.997, 2.609, 10.105], [-4.787, 0.634, 10.097], [-1.603, 2.629, 10.127], [-4.776, 2.585, 10.158], [-7.89, 0.282, 12.13], [-1.29, 0.433, 12.193], [-5.012, 0.124, 12.232], [-8.481, 2.901, 12.585], [-1.799, 3.008, 12.675], [-4.616, 2.744, 12.734], [-6.699, 2.646, 14.697], [-2.097, 4.947, 14.724], [-4.576, 0.925, 15.017], [-9.284, 3.494, 15.218], [-7.107, 5.235, 15.833], [-2.288, 2.401, 15.589], [-4.771, 3.565, 16.533], [-0.06, 0.93, 16.594], [-7.512, 2.706, 17.495], [-2.736, 5.36, 17.458], [-0.57, 3.59, 18.072], [-5.337, 1.019, 18.075], [-7.896, 5.304, 18.887], [-3.114, 2.754, 18.848], [-0.913, 1.015, 19.503], [-5.666, 3.626, 19.478], [-8.345, 2.774, 20.271], [-3.586, 5.403, 20.275], [-6.108, 1.046, 21.125], [-1.395, 3.623, 21.074], [-8.692, 5.495, 21.898], [-3.88, 2.783, 22.054]]}, "structure_relaxed_in_r2scan": {"lattice_angstrom": [[0.0, 5.194, 0.0], [-9.565, 0.0, 0.0], [-1.339, 1.616, 37.49]], "species": ["Au", "Au", "Au", "Au", "Au", "Au", "Au", "Sn", "Sn", "Au", "Ga", "Ga", "Ga", "N", "N", "N", "N", "Ga", "N", "N", "Ga", "Ga", "Ga", "N", "Ga", "Ga", "N", "N", "N", "N", "N", "Ga", "Ga", "Ga", "Ga", "N", "Ga", "N", "Ga", "N", "Ga", "N", "Ga", "N", "Ga", "N", "Ga", "N", "Ga", "N", "Ga", "N", "Ga", "N", "Ga", "N", "Ga", "N", "Ga", "N", "Ga", "N", "Ga", "N", "Ga", "N", "Ga", "N", "Ga", "N", "Ga", "N", "Ga", "N", "Ga", "N", "Ga", "N", "Ga", "N", "Ga", "N", "Ga", "Ga", "Ga", "N", "N", "N", "N", "N", "Ga", "N", "Ga", "Ga", "Ga", "Ga", "N", "Ga", "N", "N", "N", "N", "Ga", "N", "Ga", "Ga", "Sn", "Sn", "Sn", "Au", "Au", "Au", "Au", "Au", "Au", "Au", "Au", "Au", "Sn", "Sn", "Au", "Au", "Au", "Au", "Au", "Au", "Au", "Au", "Au", "Au", "Sn", "Sn", "Au", "Au"], "cartesian_positions_angstrom": [[-5.178, 2.011, -15.144], [-0.461, 4.552, -15.13], [-7.738, 1.238, -14.477], [-3.058, 3.464, -14.056], [-2.017, 0.426, -12.65], [-4.986, 0.374, -12.634], [-8.698, 4.737, -12.636], [-5.206, 2.957, -12.21], [-1.143, 2.878, -12.17], [-7.935, 2.13, -11.923], [-7.988, 5.166, -10.162], [-1.607, 5.22, -10.138], [-4.793, 5.198, -10.108], [-1.558, 3.27, -10.078], [-4.778, 3.251, -10.08], [-7.935, 3.232, -9.976], [-3.199, 0.655, -9.215], [-3.171, 2.602, -9.233], [-6.388, 0.632, -9.208], [-0.015, 0.647, -9.209], [-9.543, 2.598, -9.152], [-6.354, 2.582, -9.145], [-3.188, 5.189, -7.362], [-3.18, 3.235, -7.374], [-0.004, 5.19, -7.36], [-6.378, 5.181, -7.355], [0.0, 3.239, -7.32], [-6.359, 3.232, -7.315], [-4.779, 0.638, -6.445], [-7.972, 0.638, -6.445], [-1.598, 0.641, -6.444], [-4.763, 2.594, -6.43], [-1.599, 2.597, -6.433], [-7.965, 2.595, -6.423], [-4.782, -0.0, -4.6], [-4.778, 3.238, -4.594], [-1.595, 0.0, -4.6], [-1.596, 3.239, -4.596], [-7.972, -0.0, -4.6], [-7.97, 3.239, -4.59], [-6.377, 2.599, -3.682], [-6.377, 0.642, -3.682], [-3.188, 2.599, -3.682], [-3.188, 0.642, -3.682], [0.0, 2.599, -3.682], [0.0, 0.642, -3.682], [-3.188, 0.002, -1.841], [-3.188, 3.239, -1.841], [0.0, 0.002, -1.841], [0.0, 3.239, -1.841], [-6.377, 0.002, -1.841], [-6.377, 3.239, -1.841], [-4.783, 2.599, -0.92], [-4.783, 0.642, -0.92], [-1.594, 2.599, -0.92], [-1.594, 0.642, -0.92], [-7.971, 2.599, -0.92], [-7.971, 0.642, -0.92], [-1.594, 0.002, 0.92], [-1.594, 3.239, 0.92], [-7.971, 0.002, 0.92], [-7.971, 3.239, 0.92], [-4.783, 0.002, 0.92], [-4.783, 3.239, 0.92], [-3.188, 2.599, 1.841], [-3.188, 0.642, 1.841], [0.0, 2.599, 1.841], [0.0, 0.642, 1.841], [-6.377, 2.599, 1.841], [-6.377, 0.642, 1.841], [0.0, 0.002, 3.682], [0.0, 3.239, 3.682], [-6.377, 0.002, 3.682], [-6.377, 3.239, 3.682], [-3.188, 0.002, 3.682], [-3.188, 3.239, 3.682], [-1.596, 2.596, 4.594], [-1.596, 0.642, 4.595], [-7.97, 2.597, 4.598], [-7.97, 0.642, 4.593], [-4.783, 2.596, 4.598], [-4.781, 0.641, 4.597], [-7.967, 5.193, 6.424], [-1.6, 5.192, 6.428], [-4.776, 5.19, 6.43], [-1.604, 3.236, 6.438], [-7.968, 3.236, 6.449], [-4.784, 3.234, 6.447], [-0.001, 0.641, 7.321], [-6.37, 0.635, 7.332], [-0.009, 2.59, 7.342], [-3.188, 0.634, 7.357], [-3.192, 2.587, 7.36], [-6.374, 2.586, 7.364], [-9.558, 5.196, 9.152], [-6.366, 5.184, 9.166], [-0.024, 3.251, 9.185], [-3.189, 5.185, 9.203], [-3.205, 3.238, 9.212], [-6.37, 3.233, 9.232], [-7.962, 0.654, 10.004], [-1.578, 0.664, 10.043], [-7.996, 2.599, 10.092], [-4.784, 0.62, 10.084], [-1.611, 2.624, 10.128], [-4.777, 2.569, 10.151], [-7.885, 0.298, 12.176], [-1.335, 0.437, 12.186], [-4.98, 0.139, 12.245], [-8.399, 2.916, 12.575], [-1.78, 3.02, 12.668], [-4.639, 2.751, 12.706], [-6.708, 2.632, 14.751], [-2.092, 4.962, 14.738], [-4.533, 1.004, 15.101], [-9.256, 3.566, 15.254], [-7.059, 5.235, 15.766], [-2.196, 2.404, 15.575], [-4.748, 3.578, 16.529], [-0.002, 0.944, 16.583], [-7.544, 2.751, 17.542], [-2.765, 5.4, 17.455], [-0.593, 3.698, 18.14], [-5.387, 1.051, 18.091], [-7.9, 5.338, 18.897], [-3.137, 2.779, 18.799], [-0.925, 1.099, 19.467], [-5.668, 3.648, 19.498], [-8.357, 2.79, 20.282], [-3.61, 5.428, 20.28], [-6.152, 1.031, 21.183], [-1.459, 3.632, 21.082], [-8.724, 5.432, 21.892], [-3.934, 2.698, 21.981]]}}], "notes_on_the_results": {"notes": ["the search could add or remove atoms at the chemical potentials given, as if from a reservoir, and the interface energy includes what that gained; had the two crystals been their only source, with pure elements left over, the same cells would give 0.90 J/m², or less if those elements reacted in turn"]}, "run_times": ["structure search with the learned potential PET-MAD, 2 runs (134 to 140 atoms): 710 to 776 s each on 16 vCPUs (AMD EPYC, Intel Xeon).", "r²SCAN relaxation in our DFT code, 2 runs (134 to 140 atoms): 248 to 307 s each on 16 vCPUs (AMD EPYC, Intel Xeon).", "r²SCAN single point in our DFT code (140 atoms): 1,494 s on 16 vCPUs (AMD EPYC).", "r²SCAN single point in our DFT code (134 atoms): 264 s on 16 vCPUs (AMD EPYC)."]}